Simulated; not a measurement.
{"step": "C2H4* → CH2CH* + H*", "face": "PtSi(011)", "about": "Part of a network of reactions for the thermal atomic layer deposition of PtSi on itself. The slab was cut from the crystal at rev-vdW-DF2's lattice (a = 5.657, b = 3.626, c = 5.967 Å), and is 8.2 Å thick, with its lowest 50% of atoms held and Si outermost. In rev-vdW-DF2 it had the lowest surface energy of 37 endings of 9 low-index faces that aren't polar, each in its smallest cell, at chemical potentials midway between those of the film's equilibria with its two neighbouring solids. In rev-vdW-DF2's tests of this slab with Cl, CO and an adatom, a finer k-mesh than the energies' moved an energy of adsorption by up to 0.02 eV (1.4%), and more held layers by 0.11 eV (9.7%), where the percentages are of those energies' mean size.", "method": "Plane-wave PAW DFT in our DFT code. rev-vdW-DF2 made the structures and vibrations, from starts that learned potentials proposed, and r²SCAN+rVV10, optB88-vdW and RPBE are single points on those structures. optB88-vdW is close kin to rev-vdW-DF2, so their agreement shows little, and RPBE has no dispersion, so it binds large fragments too weakly. A star marks what is adsorbed. Each fragment is alone in its cell on a clean face, where a film that grows is crowded and rough. Energies are electronic, with no zero-point energy unless they say so. The slab is Pt48Si48, with its lowest 48 atoms held, in a cell of 1.58 nm² by 25 Å, with a dipole correction. Its k-mesh is 2×2 shifted for structures and 2×2 shifted for energies, which are extrapolated from a Gaussian smearing of 0.2 eV. Each energy had a search for lower electronic states. rev-vdW-DF2's also tested for a magnet, and the other methods have spin only where it found one. Wavenumbers are with the slab held still, so by the reduced mass the stretch of a bond to one of its atoms is too low, by up to about half where that atom is much the lighter. Reactants and products are each at their lowest found, and apart, from runs that aren't among those timed here. Free molecules and solids were relaxed in rev-vdW-DF2 too, in cells and meshes of their own, and each method has one cutoff for them and the slab. Atoms count as bonded within 1.22 times the sum of their covalent radii plus 0.1 Å, and hollows of different stacking aren't told apart.", "search": "The learned potential PET-MAD began 18 scans and 40 guesses with the bonds half made, and refined the lowest, which it also tried at 24 other places. Another learned potential climbed from 32 copies of the lowest tops. DFT tried 2 of the lowest paths, and a lower one may exist. Moves between sites and conformers are taken to be faster than the step. One calculator jumped between all these structures, which is the likely cause of any warning on its trajectory's energy.", "known_errors": ["Against 15 barriers of small molecules on Ru, Rh, Ir and NiAl, derived from measurements (three are those of functionals that match molecular beams, one of them RPBE), the mean absolute error was 0.41 eV (46% of the mean size) in rev-vdW-DF2, 0.50 (55%) in r²SCAN+rVV10, 0.35 (39%) in optB88-vdW and 0.16 (18%) in RPBE. On average rev-vdW-DF2 put the 7 from the gas 0.56 eV (77%) too low, the 5 splittings on the surface 0.29 eV (31%) too low and the 3 recombinations 0.28 eV (22%) too high. In rev-vdW-DF2, 29 differences between them of over 0.2 eV (0.87 on average) were 58% off, and 86% had the right sign. So rev-vdW-DF2 missed our pass mark (0.2 eV and 25%, with differences under 50% off and 85% right in sign). RPBE met it. Trends between faces are barely tested. No measured case had a halogen, a precursor or a large ligand, or was on Mo or a silicide.", "A random 162 steps were searched again on PET-MAD alone, about three times as hard and from another seed. In rev-vdW-DF2 its top was over 0.1 eV lower (about 14% of a typical barrier) in 24, and that much higher in 11. Only 10 of the lower ones were converged saddles that lead to the products, and those were at most 0.5 eV lower.", "As a test of the program alone, VASP made r²SCAN+rVV10 single points on the same structures for 1099 steps of smaller fragments without spin. Its barriers differed from our DFT code's by a mean 0.004 eV (0.6% of their mean size), and by at most 0.03."], "outcome": "The top is a saddle that was converged on DFT's forces, with a negative curvature along its mode. DFT relaxations from its two sides gave the structures before and after it. Those could stop at 0.05 eV/Å, so either may be a shelf and no true minimum.", "top_above_the_reactants_eV": {"rev-vdW-DF2": 1.64, "r²SCAN+rVV10": 1.75, "optB88-vdW": 1.72, "RPBE": 1.81, "range": "0.17 eV, 10% of their mean size (0.11 eV without RPBE)"}, "top_above_the_free_molecule_eV": {"rev-vdW-DF2": -0.16, "r²SCAN+rVV10": -0.39, "optB88-vdW": -0.05, "RPBE": 0.49, "range": "0.88 eV, 323% of their mean size (0.34 eV without RPBE)", "signs": "differ, but only by RPBE's"}, "reaction_energy_eV": {"rev-vdW-DF2": 0.42, "r²SCAN+rVV10": 0.41, "optB88-vdW": 0.36, "RPBE": 0.38, "range": "0.06 eV, 15% of their mean size (0.06 eV without RPBE)", "signs": "agree"}, "rates": {"about": "By transition-state theory, at kT/h over the highest in free energy of the top and the two sides, with no tunnelling, diffusion or count of equivalent paths. Where two fragments meet, a constant is per site, and is to be multiplied by both coverages. The adsorbate's atoms vibrate harmonically on a rigid slab, with imaginary modes and those under 50 cm⁻¹ raised to that, which understates the entropy of what is loosely bound.", "°C": [200, 300, 400], "forward": {"rev-vdW-DF2_zero_point_change_to_the_top_eV": -0.15, "rev-vdW-DF2_prefactor_over_the_top_at_300_°C_per_s": "6.2e+12", "log10_rate_constant_per_s": {"rev-vdW-DF2": [-3.2, -0.3, 1.7], "r²SCAN+rVV10": [-4.3, -1.3, 0.9], "optB88-vdW": [-4.0, -1.0, 1.1], "RPBE": [-5.0, -1.8, 0.4], "range": [1.8, 1.5, 1.3], "range_without_RPBE": [1.1, 1.0, 0.8]}}, "backward": {"rev-vdW-DF2_zero_point_change_to_the_top_eV": -0.03, "rev-vdW-DF2_prefactor_over_the_top_at_300_°C_per_s": "4.7e+11", "log10_rate_constant_per_s": {"rev-vdW-DF2": [-1.0, 1.2, 2.8], "r²SCAN+rVV10": [-2.2, 0.2, 1.9], "optB88-vdW": [-2.4, 0.0, 1.7], "RPBE": [-3.3, -0.7, 1.1], "range": [2.3, 1.9, 1.7], "range_without_RPBE": [1.4, 1.2, 1.1]}}, "from_the_gas": {"about": "Of an ideal gas that is trapped at every collision, and then either leaves or takes this step, on 15 sites a nm².", "collisions_per_site_and_s_at_10_Pa": [15000.0, 14000.0, 13000.0], "log10_chance_per_collision": {"rev-vdW-DF2": [-1.9, -2.2, -2.4], "r²SCAN+rVV10": [-0.1, -0.4, -0.8], "optB88-vdW": [-3.1, -3.2, -3.3], "RPBE": [-8.8, -8.0, -7.3], "range": [8.7, 7.6, 6.5], "range_without_RPBE": [3.0, 2.8, 2.5]}}}, "in_rev-vdW-DF2": {"apart": {"C2H4*": "C to 1 Si (×2)", "CH2CH*": "C to 1 Si", "H*": "H to 1 Si"}, "along_the_path": {"before": {"eV_against_the_top_on_the_structures_mesh": -1.65, "parting_C4–H6_Å": 1.1, "bonded": "C to 1 Si (×2)"}, "top": {"eV_against_the_top_on_the_structures_mesh": 0.0, "parting_C4–H6_Å": 1.82, "bonded": "C to 1 Si; C to 1 Pt and 1 Si; H to 1 Pt"}, "after": {"eV_against_the_top_on_the_structures_mesh": -0.12, "parting_C4–H6_Å": 2.43, "bonded": "C to 1 Si; C to 1 Pt and 1 Si; H to 1 Pt"}}, "at_the_top": {"bonds_to_the_slab_Å": {"C1–Si(s)": [1.95], "C4–Si(s)": [1.88], "C4–Pt(s)": [2.43], "H6–Pt(s)": [1.65]}, "own_bonds_Å": {"C1–H2": 1.1, "C1–H3": 1.1, "C1–C4": 1.53, "C4–H5": 1.1}, "bader_charge_e": -1.17, "bader_charges_e": {"C1": -0.57, "H2": 0.03, "H3": 0.04, "C4": -0.74, "H5": 0.07, "H6": -0.01}, "work_function_eV": {"clean": 5.07, "with_it": 4.68}, "d_band_centre_of_the_bonded_atoms_when_clean_eV": -3.52, "largest_move_of_a_slab_atom_Å": 0.18, "wavenumbers_cm-1": "631i 138 271 330 496 575 598 718 919 940 1018 1066 1168 1379 1862 2949 3000 3035", "structure_Å": "C1 0.00 0.00 1.68; H2 0.05 -0.81 2.42; H3 -0.63 0.81 2.09; C4 1.40 0.47 1.29; H5 2.21 0.26 1.99; H6 1.94 -1.14 0.62; Si(s) -0.69 -0.61 -0.03; Pt(s) 1.63 -0.57 -0.89; Si(s) 1.62 1.81 -0.01"}}, "notes": ["No barrier was sought between the gas and its adsorbed state."], "run_times": ["a search for a fragment's poses with the learned potential PET-MAD (102 atoms): 380 s on 16 vCPUs (Intel Xeon).", "a search for a step's saddles with the learned potential PET-MAD (102 atoms): 1,440 s on 16 vCPUs (Intel Xeon).", "rev-vdW-DF2 search for a saddle and its ends in our DFT code, with the learned potential PET-MAD choosing the steps (102 atoms): 1,809 s on 16 vCPUs (Intel Xeon).", "rev-vdW-DF2 relaxation of a slab in our DFT code (96 atoms): 43 s on 16 vCPUs (AMD EPYC).", "rev-vdW-DF2 single point on a slab in our DFT code, with a search for lower electronic states, 3 runs (96 to 102 atoms): 25 to 353 s each on 16 vCPUs (AMD EPYC).", "r²SCAN+rVV10 single point on a slab in our DFT code, with a search for lower electronic states, 2 runs (96 to 102 atoms): 137 to 169 s each on 16 vCPUs (AMD EPYC).", "optB88-vdW single point on a slab in our DFT code, with a search for lower electronic states, 2 runs (96 to 102 atoms): 42 to 47 s each on 16 vCPUs (AMD EPYC).", "RPBE single point on a slab in our DFT code, with a search for lower electronic states, 2 runs (96 to 102 atoms): 25 to 30 s each on 16 vCPUs (AMD EPYC).", "searches for saddles and their ends with a learned potential, and not DFT (102 atoms): 7 s on one shared H100.", "rev-vdW-DF2 force constants of an adsorbate by finite differences in our DFT code (102 atoms): 3,001 s on 16 vCPUs (Intel Xeon)."]}